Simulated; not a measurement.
{"formula": "TaMn2Pd8", "space_group": "C2/m", "property": "plasma frequency and Fermi velocity", "method": {"name": "r²SCAN", "program": "The DFT code and BoltzTraP2 26.3.1", "known_error": "In our tests on 28 metals, its plasma frequencies missed the measured ones by 13% in the median and were mostly too high, most of all in the magnets Fe and FeSn, at 1.7 and 2.6 times the measured."}, "notes": ["BoltzTraP2 interpolated the bands from 3624 irreducible k-points. The sums over the Fermi surface are at 300 K, without spin–orbit coupling. The plasma frequency is Drude's, unscreened. All electrons are taken to have one mean free path λ, which isn't calculated. Correlations that make electrons heavier are left out.", "These are the figures of the magnetic order that is given, and can change much with that order.", "The remaining notes are on the crystal's structure and ground state.", "r²SCAN can give a metal moments that are too large, or that the real one lacks, and can choose the wrong order."], "structure": {"cell": {"a": 14.024, "b": 3.959, "c": 6.2, "beta": 106.19}, "sites": [["Ta", "2a", 0, 0, 0], ["Mn", "4i", 0.2765, 0, 0.3569], ["Pd", "4i", 0.0951, 0, 0.4509], ["Pd", "4i", 0.1806, 0, 0.9176], ["Pd", "4i", 0.3626, 0, 0.8164], ["Pd", "4i", 0.4562, 0, 0.2711]], "relaxed_in": "r²SCAN", "starting_structure": "a calculated one from the Alexandria database"}, "values": {"plasma_frequency_eV": 2.19, "rms_fermi_velocity_1e5_m_per_s": 2.31, "resistivity_times_mean_free_path_1e-16_ohm_m2": 27.5, "lowest_plasma_frequency_eV": 1.96, "highest_plasma_frequency_eV": 2.46, "resistivity_times_mean_free_path_along_best_axis_1e-16_ohm_m2": 23.0, "resistivity_times_mean_free_path_along_worst_axis_1e-16_ohm_m2": 31.4}, "ground_state": {"method": "r²SCAN", "program": "dft", "energy_above_hull_meV_per_atom": 60, "magnetic_order": "antiferromagnetic"}, "notes_on_the_results": {"notes": ["The plasma frequency is 2.46 eV at 15° from the normal to the ab plane, 2.13 at 15° from a and 1.96 along b, with a root mean square of 2.19. On their own k-mesh, these sums have 0.52 states per eV and atom at the Fermi level.", "The resistivity times λ is 23.0 × 10⁻¹⁶ Ω m² at 4° from the normal to the ab plane, 29.6 along b and 31.4 at 4° from a, with a harmonic mean of 27.5."]}, "run_times": {"this_property": ["r²SCAN single point with band energies, 35 runs (22 atoms, 320 k-points, spin-polarised): from 80 s (bands at 219 k-points) to 6.0 min (bands at 227 k-points) on 16 vCPUs, summing to 2.1 h.", "BoltzTraP2, band interpolation and Boltzmann transport, 4 runs (22 atoms, 24 bands): from 6 s (72 irreducible k-points) to 17 s (1,314 irreducible k-points) on 4 vCPUs (AMD EPYC), summing to 38 s.", "BoltzTraP2, band interpolation and Boltzmann transport (22 atoms, 24 bands, 3,624 irreducible k-points): 40 s on 32 vCPUs (AMD EPYC).", "Together these used 34 vCPU-hours."]}}